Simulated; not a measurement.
{"formula": "Mg3Pd", "space_group": "P6_3/mmc", "property": "relaxed structure and formation energy", "method": {"name": "r²SCAN", "program": "dft", "known_error": "On alloys and other crystals with few anions or none in our tests, it missed measured formation enthalpies by 0.05 eV per atom and volumes by 1.5% on average. Its competing phases and elements may have used one too. Put on one zero, their energies agreed within 0.13 meV per atom in nine of ten, but about one magnetic run in fifty ended in another state."}, "notes": ["A learned potential took the relaxation's first steps, and DFT finished it. No distortion of lower symmetry was looked for, except any that an order of spins or orbitals brings, so the crystal may be unstable against one.", "The hull is built from a list of measured and predicted phases of these elements, in the same method. Most of those were relaxed by a learned potential and then loosely by DFT, which in a few left the potential's cell as it was.", "In our tests the cohesive energies of 22 transition metals missed by 0.4 eV per atom on average, and a compound carries its elements' errors in proportion.", "The states at the Fermi level are averaged over about 0.1 eV.", "A label such as Mg1 counts that element's sites, in the structure's order.", "A real form can lie above another if it is made at high pressure or temperature. DFT can also misrank two forms, as r²SCAN puts rutile above anatase, and hcp Co above bcc."], "values": {"formation_energy_eV_per_atom": -0.392, "energy_above_hull_meV_per_atom": 26, "cohesive_energy_eV_per_atom": 2.7, "band_gap_eV": 0.0, "states_at_fermi_level_per_eV_per_atom": 0.46, "unenhanced_sommerfeld_coefficient_mJ_per_K2_per_mol_of_atoms": 1.08, "density_g_per_cm3": 3.84, "volume_Å3_per_atom": 19.38, "magnetic_order": "none", "dimensions_of_bonding": 3, "is_polar": false, "nearest_neighbours_Å": {"Mg–Pd": 2.68}, "neighbours": {"Mg1": "3 Pd at 2.68 Å and 6 Mg at 3.04 Å", "Mg2": "4 Pd (1 at 2.72 and 3 at 3.04 Å) and 7 Mg (1 at 2.90, 3 at 2.96 and 3 at 3.04 Å)", "Pd": "11 Mg (3 at 2.68, 2 at 2.72 and 6 at 3.04 Å)"}, "lowest_mixture_of_other_formulas": [{"formula": "Mg5Pd2", "space_group": "P6_3/mmc", "share_of_atoms": 0.515, "formation_energy_eV_per_atom": -0.468, "structure_is_from": "the Materials Project"}, {"formula": "Mg26Pd7", "space_group": "Fm-3", "share_of_atoms": 0.485, "formation_energy_eV_per_atom": -0.366, "structure_is_by_analogy": true}], "energy_above_that_mixture_meV_per_atom": 26}, "measured": ["Measured on Mg3Pd (P63cm): volume 19.39 Å³/atom (293 K, diffraction)."], "structure": {"cell": {"a": 4.636, "c": 8.33}, "sites": [["Mg", "2b", 0, 0, 0.25], ["Mg", "4f", "1/3", "2/3", 0.5759], ["Pd", "2c", "1/3", "2/3", 0.25]], "relaxed_in": "r²SCAN", "before_relaxation": {"source": "a calculated one from the Materials Project", "space_group": "P6_3/mmc", "cell": {"a": 4.635, "c": 8.305}, "sites": [["Mg", "2b", 0, 0, 0.25], ["Mg", "4f", "1/3", "2/3", 0.5761], ["Pd", "2c", "1/3", "2/3", 0.25]]}}, "notes_on_the_results": {"notes": ["The formation energy is relative to hcp Mg and fcc Pd (ferromagnetic in r²SCAN, unlike the real metal; the moments lower it by about 10 meV per atom).", "Another structure of this formula, a measured one (COD 8102899) in space group P6_3cm, lies 23 meV per atom below the crystal. That structure has a formation energy of −0.416 eV per atom and 19.2 Å³ per atom, and is listed with 24 atoms in its primitive cell. On its own mesh of k-points, that structure's gap is zero in r²SCAN.", "The relaxed crystal is itself among the listed phases, one from the Materials Project, and the Materials Project or the COD lists a sample in its space group.", "No moments survive from a start with parallel spins."]}, "run_times": {"relaxation_and_ground_state": ["r²SCAN single point, 4 runs (8 atoms): from 3 s (320 k-points, light settings) to 11 s (320 k-points, spin-polarised, light settings) on 4 vCPUs, summing to 26 s.", "r²SCAN relaxation, 2 runs (8 atoms, 4 steps): 7 s (320 k-points) and 9 s (726 k-points) on 4 vCPUs.", "r²SCAN single point with band energies (8 atoms, 405 k-points, bands at 128 k-points): 9 s on 4 vCPUs (AMD EPYC).", "Together these used 3.4 vCPU-minutes."]}}